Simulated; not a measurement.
{"title": "Diffusion of Ca through RuAl, by Al vacancies", "series": ["Ca in intermetallic compounds, on a host atom's site", "Guests in RuAl, on the Al site"], "method": "Plane-wave PAW DFT in our DFT code, in a neutral periodic cell of the ideal crystal, of fixed size, at 0 K, with no zero-point energy or spin–orbit coupling. The learned potentials PET-MAD-S 1.6 and PET-OMat-S 1.0 proposed starting structures, and give none of the values. r²SCAN relaxed them with quicker settings: a 2×2×2 k-mesh, a smearing of 0.2 eV, coarser grids, larger cores for a host's late metals, and plane waves that fade out around 390 eV. r²SCAN's energies are single points at those structures, on a 5×5×5 mesh (interpolated from a coarser one) with that cutoff at 450 eV and a search for lower electronic and magnetic states, and are extrapolated from a smearing of 0.1 eV to none. PBEsol, RPBE and optB86b-vdW gave single points on the coarse mesh, with spin only where r²SCAN has moments and with those structures stretched to each one's own lattice, and take r²SCAN's correction for the mesh. As a second code, VASP repeated r²SCAN's single points on the coarse mesh, at 600 eV and with its own PAW datasets, and takes the same correction. It's left out where its run seems to have lost the guest's moment, or didn't converge.", "search": "As the barrier was high, each potential led a search of its own. In the one that is kept, the potential found 11 forms and tried 55 paths between them. Over both, r²SCAN made 28 relaxations, screened the saddles that could matter by single points, and made 6 climbing-image elastic bands, from bent starts. No saddle's vibrations were calculated. The search allows one vacancy, within 5.4 Å of the guest, and at most one host atom on a wrong site, so it leaves out clusters of vacancies. This is diffusion through the perfect lattice, while in a real film grain boundaries are often much faster.", "definitions": "The migration barrier is the highest saddle of the lowest path found on which the guest can travel without end, over the defect's lowest form. The pair has to travel as a whole, so the vacancy must also get round the guest, or leave it and come back. A binding energy is positive where the two attract. The activation energies are the highest saddle over the lone guest on its site, with and without the cost of making the vacancy, and hold at low temperature while few guests are paired. But where a vacancy costs less than the binding energy, most guests on these sites are paired in equilibrium, so the one with equilibrium vacancies counts from the pair, and equals the migration barrier. Clusters aren't allowed for. A guest that prefers another sort of site has to pay that difference too. A removed host atom goes to a reservoir at either of two limits. Each is where the host meets that pure element (hexagonal close-packed Ru; face-centred cubic Al) or, if that comes first, where the other element's vacancies cost nothing. Each method has its own limits, which are named as in r²SCAN. These are outer bounds, which ignore antisites, the host's other compounds and any that the guest would form. A relaxation volume is by how much the defect would swell a free crystal, and directions are on the conventional cell's three axes.", "known_errors": "Against measurements, the main method's activation energies with equilibrium vacancies, taken at a pure element's chemical potential or midway between the two and not at these records' narrower limits, were 51% off on average (2.25 eV, and at worst 101% too high, for Mo in MoSi₂) for 10 cases in TiC, ZrC, NbC, NiAl, MoSi₂, TiSi₂, CoSi₂ and TiN, and 9 were too high. That misses our mark for the values. The other functionals erred alike. The cell's size and the search's limits explain a part. The rest, which wasn't tested, is probably that real samples are off stoichiometry, and diffuse by clusters of defects or along boundaries. So diffusion in a real film may be many decades faster. The barrier wasn't checked apart from the other terms. In tests, a final mesh 1.6 times as dense moved 9 barriers by 0.01 eV on average (0.4% of their size, and 0.03 eV at most), and 21 vacancies' formation energies by 0.03 eV on average (1.4% of their size, and 0.13 eV at most). Cells of twice the size moved 14 barriers by 0.09 eV on average (3.0% of their size, and 0.39 eV at most), and 12 vacancies' formation energies by 0.07 eV on average (2.3% of their size, and 0.29 eV at most). VASP in our DFT code's place moved 7 barriers by 0.01 eV on average (0.3% of their size, and 0.02 eV at most), and 4 vacancies' formation energies by 0.01 eV on average (0.3% of their size, and 0.02 eV at most). The search can miss a lower path or form. Of 53 routes that a test searched again, twice as hard and with other potentials, 4 ended with a saddle or a resting form over 0.1 eV lower, and 2 with one that much higher, by up to 23% of the barrier. Binding energies are less sure in proportion. The denser mesh moved 7 of them by 0.03 eV on average (9% of their size, and 0.06 eV at most), and the larger cells moved 10 by 0.04 eV (10%, and 0.14 eV at most).", "doubts": ["Some of these results are doubtful; see the notes after them."], "host": {"name": "RuAl", "structure": "CsCl type", "space_group": "Pm-3m (221)", "r²SCAN lattice constants, Å": [2.983, 2.983, 2.983], "r²SCAN bulk modulus, GPa": 220, "supercell": "108 sites, at least 12.66 Å from their images", "formation energy, eV per atom": {"r²SCAN": -0.71, "PBEsol": -0.63, "RPBE": -0.63, "optB86b-vdW": -0.63, "r²SCAN in VASP": -0.72}, "r²SCAN mean Bader charges, e": {"Ru": -2.12, "Al": 2.12}, "r²SCAN chemical potentials, in eV from the pure elements'": {"Ru-rich": {"Ru": 0.0, "Al": -1.42}, "Al-rich": {"Ru": -1.42, "Al": 0.0}}}, "values": {"migration barrier, eV": {"r²SCAN": 3.78, "PBEsol": 3.72, "RPBE": 3.4, "optB86b-vdW": 3.46, "r²SCAN in VASP": 3.75}, "vacancy's formation energy, eV": {"against pure Al": {"r²SCAN": 3.77, "PBEsol": 3.79, "RPBE": 3.54, "optB86b-vdW": 3.7, "r²SCAN in VASP": 3.86}, "Ru-rich": {"r²SCAN": 2.35, "PBEsol": 2.54, "RPBE": 2.27, "optB86b-vdW": 2.45, "r²SCAN in VASP": 2.43}, "Al-rich": {"r²SCAN": 3.77, "PBEsol": 3.79, "RPBE": 3.54, "optB86b-vdW": 3.7, "r²SCAN in VASP": 3.86}}, "activation energy with equilibrium vacancies, eV": {"Ru-rich": {"r²SCAN": 5.44, "PBEsol": 5.57, "RPBE": 4.97, "optB86b-vdW": 5.26, "r²SCAN in VASP": 5.44}, "Al-rich": {"r²SCAN": 6.86, "PBEsol": 6.83, "RPBE": 6.24, "optB86b-vdW": 6.51, "r²SCAN in VASP": 6.87}}, "the lone vacancy": "It rebuilds itself, which gains 0.94 eV in r²SCAN with the quicker settings. Empty or shared site: Ru. An atom of Ru stands on a site of Al.", "binding energy of the lowest pair, eV": {"r²SCAN": 0.69, "PBEsol": 0.69, "RPBE": 0.7, "optB86b-vdW": 0.65, "r²SCAN in VASP": 0.74}, "activation energy at a fixed concentration of vacancies, eV": {"r²SCAN": 3.09, "PBEsol": 3.03, "RPBE": 2.7, "optB86b-vdW": 2.81, "r²SCAN in VASP": 3.01}, "the path's highest hop that moves the guest": {"in which": "the guest moves 2.59 Å", "its top over the lowest pair, eV": {"r²SCAN": 2.5, "PBEsol": 2.49, "RPBE": 2.26, "optB86b-vdW": 2.38, "r²SCAN in VASP": 2.48}}, "directions": "That barrier is for travel in all three dimensions.", "agreement": "r²SCAN, PBEsol, RPBE and optB86b-vdW put the migration barrier from 3.40 to 3.78 eV, a spread of 10% of r²SCAN's value."}, "rates": {"about": "Each is log₁₀ of a rate in s⁻¹, as ν exp(−E/kT) with that functional's energy. ν is 6.5 THz, the frequency in a sine-shaped well of the limiting hop's r²SCAN height, length and mass. That leaves out the entropy and the number of equivalent hops, which can add two or more decades, and an error of 0.1 eV is 0.75 decades at 400 °C.", "one pair's passages over the highest saddle": {"100 °C": {"r²SCAN": -38.3, "PBEsol": -37.5, "RPBE": -33.1, "optB86b-vdW": -33.9}, "400 °C": {"r²SCAN": -15.5, "PBEsol": -15.1, "RPBE": -12.6, "optB86b-vdW": -13.1}, "800 °C": {"r²SCAN": -4.9, "PBEsol": -4.7, "RPBE": -3.1, "optB86b-vdW": -3.4}}}, "the lowest form, in r²SCAN": {"form": "The guest is on a site of Al, 0.32 Å from its centre. Empty or shared site: Ru (2.3 Å from the guest). An atom of Ru (3.7 Å from the guest) stands on a site of Al.", "guest's nearest atoms' distances, Å": {"Ru": [2.65, 2.65, 2.67, 2.76, 2.76, 2.76, 2.93], "Al": [2.92, 2.93, 2.93, 3.16, 3.16, 3.18]}, "guest's Bader charge, e": 1.16, "guest's Bader volume, Å³": 10.8, "guest's moment, μB": 0.0, "relaxation volume, Å³": 8.7, "atoms around the guest (x y z from it, Å)": "Ru 1.39 -1.38 -1.79; Ru 1.38 1.78 1.39; Ru -1.78 -1.41 1.41; Ru -1.70 1.69 1.36; Ru -1.71 -1.36 -1.69; Ru 1.35 1.70 -1.70; Al -0.24 -2.90 -0.24; Al 2.91 0.25 -0.24; Ru -1.69 1.69 -1.69; Al -0.24 0.24 2.91; Al -0.19 3.15 -0.18; Al -0.19 0.19 -3.15; Al -3.17 0.21 -0.20"}, "the highest saddle, in r²SCAN": {"on a hop in which": "an atom of Al moves 3.14 Å", "that atom's nearest atoms' distances, Å": {"Ru": [2.33, 2.33, 2.34, 2.34]}, "guest's nearest atoms' distances, Å": {"Ru": [2.68, 2.68, 2.71, 2.71, 2.74, 2.74, 2.74, 2.74], "Al": [2.99, 3.0, 3.04, 3.04, 3.07, 3.22]}, "guest's Bader charge, e": 1.14, "guest's Bader volume, Å³": 10.2, "guest's moment, μB": 0.0, "relaxation volume, Å³": 12.3, "atoms around the guest (x y z from it, Å)": "Ru -1.54 -1.56 -1.54; Ru -1.55 1.56 -1.54; Ru -1.29 1.75 1.62; Ru -1.29 -1.75 1.62; Ru 1.65 -1.53 -1.57; Ru 1.65 1.53 -1.57; Ru 1.63 -1.57 1.55; Ru 1.63 1.57 1.55; Al 0.07 0.00 -2.99; Al 0.16 0.00 3.00; Al 0.15 3.03 -0.07; Al 0.15 -3.03 -0.07; Al 3.07 0.00 0.01; Al -2.84 0.00 1.51"}, "path": {"about": "Energies here are r²SCAN's with the quicker settings, over form A, which is the lowest with the final ones. These hops can be repeated without end, and each round advances the guest by 1.72 Å along [1 -1 -1] on average.", "forms": {"A": {"energy, eV": 0.0, "form": "The guest is on a site of Al, 0.32 Å from its centre. Empty or shared site: Ru (2.3 Å from the guest). An atom of Ru (3.7 Å from the guest) stands on a site of Al."}, "B": {"energy, eV": 1.43, "form": "The guest is on a site of Al, 0.07 Å from its centre. Empty site: Al (4.1 Å from the guest)."}, "C": {"energy, eV": 1.55, "form": "The guest is on a site of Al, 0.19 Å from its centre. Empty site: Al (2.8 Å from the guest)."}}, "hops": [{"from": "A", "to": "B", "in which": "an atom of Ru moves 2.04 Å", "top, eV": 1.58}, {"from": "B", "to": "C", "in which": "an atom of Al moves 3.14 Å", "top, eV": 3.8}, {"from": "C", "to": "C", "in which": "the guest moves 2.59 Å", "top, eV": 2.49}, {"from": "C", "to": "B", "in which": "an atom of Al moves 3.14 Å", "top, eV": 3.8}, {"from": "B", "to": "A", "in which": "an atom of Ru moves 2.04 Å", "top, eV": 1.58}]}, "notes_on_the_results": {"doubts": ["A host atom's hop limits the path, and atoms can take wrong sites well under its top. Cycles with two host atoms on wrong sites weren't tried, so the barrier is an upper bound.", "The final run for the lone vacancy fell 0.07 eV into another electronic or magnetic state, and the atoms weren't relaxed again."]}, "run_times": ["r²SCAN relaxation of the perfect supercell, in our DFT code (108 atoms): 33 s on 16 vCPUs (AMD EPYC).", "r²SCAN single points at the full cutoff, on the fine mesh with a search for lower electronic states, and on the coarse mesh, in our DFT code, 2 runs (107 to 108 atoms): 963 to 1,224 s each on 16 vCPUs (AMD EPYC).", "single points in PBEsol, RPBE, optB86b-vdW, in our DFT code, 2 runs (107 to 108 atoms): 70 to 1,050 s each on 8 vCPUs (AMD EPYC).", "relaxations of a reference crystal or molecule in each functional, in our DFT code, 8 runs (1 to 4 atoms): 5 to 19 s each on 8 vCPUs (AMD EPYC, Intel Xeon 6975P-C).", "a search for forms and paths with the learned potential PET-MAD-S 1.6, which only proposes structures (107 atoms): 609 s on 8 vCPUs (Intel Xeon).", "a stretch of the search for the lowest path, which is many r²SCAN relaxations and elastic bands, in our DFT code, 2 runs (107 atoms): 72 to 80 s each on one H100.", "a search for forms and paths with the learned potential PET-OMat-S 1.0, which only proposes structures (107 atoms): 637 s on 8 vCPUs (AMD EPYC).", "r²SCAN single points at the full cutoff, on the fine mesh with a search for lower electronic states, and on the coarse mesh, in our DFT code, 5 runs (107 to 108 atoms): 43 to 108 s each on one H100.", "single points in PBEsol, RPBE, optB86b-vdW, in our DFT code, 2 runs (107 to 108 atoms): 20 to 86 s each on one H100.", "a search for single sites' forms with the learned potential PET-MAD-S 1.6, which only proposes structures, 2 runs (107 to 108 atoms): 65 to 123 s each on 4 vCPUs (AMD EPYC, Intel Xeon).", "r²SCAN relaxations of one site, in our DFT code, 2 runs (107 to 108 atoms): 65 to 66 s each on 8 vCPUs (AMD EPYC, Intel Xeon 6975P-C)."]}